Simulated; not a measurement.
{"property": "binding of a point defect to a dislocation", "host": "C", "host_structure": "diamond-cubic", "dislocation": "30° Shockley partial", "burgers_vector": "1/6⟨112⟩, 1.45 Å long", "line": "⟨110⟩", "glide_plane": "{111}", "form": "glide set, with its core atoms paired along the line", "defect": "Ni in place of C", "series": ["Substitutes for C, and its vacancy, at the 30° Shockley partial in diamond, by defect", "Ni in place of C at the dislocations of diamond, by dislocation", "Substitutional Ni at the 30° Shockley partial in diamond-cubic elements, by host"], "definition": "The defect's energy in the perfect crystal less that at its best place found at the core, each over the same cell without it, so that a positive value means attraction. The defect is defined by the atoms added and removed, and may take any shape. The main value has the Fermi level at the middle of each method's own gap, and on each side the charge that HSE06 makes stable there, among those found. The cores' own bands keep their filling.", "cell": "A periodic cell of 576 atoms, 10.1 Å long along the line, has two straight dislocations of opposite sign, joined by a ribbon of intrinsic stacking fault. Each lies 11 Å from the nearest other, and the cell was strained to cancel its mean stress, except along the line. One dislocation takes the defect.", "method": "Plane-wave PAW DFT in our DFT code, at 0 K, with no vibrations or spin–orbit coupling. Every run has a cutoff of 330 eV (the middle of its fade, and below the program's default for many elements) and Gaussian smearing of 0.01 eV. r²SCAN relaxed the structures, at its own lattice. The values in HSE06 and a dielectric-dependent r²SCAN hybrid (17.3% exact exchange, which is 1/ε∞ in r²SCAN) are single points on those. Each supercell's energy follows our DFT code's search for lower electronic states, magnetic ones included. The reference is a perfect supercell of 576 atoms with the same length along the line. Forces are under 0.02 eV/Å, at the k-point (¼, ¼, ¼). Charged cells have Kumagai and Oba's correction, with r²SCAN's static permittivity (a mean of 5.8), and the two cells are aligned by the potential at the atoms farthest from the cores. A charge counts only where our own test finds its carriers bound to the defect, and not spread through the cell or along a core. A carrier that only a hybrid's own relaxation would trap is missed.", "search": "At the core the learned potential PET-OMat made 79 relaxations, from unlike sites and from random leaps. At each charge of the main search another learned potential relaxed 57 starts. DFT relaxed 17 structures: the lowest of those and some sites picked for their strain or bonding, and at other charges its own lowest. The perfect crystal was searched likewise, with 7 in DFT.", "known_errors": "This kind of calculation missed its small check against measurements. In Si, r²SCAN binds neutral O 44% and neutral B 90% more strongly than measured, and neutral Au 53% more weakly, though measurements average over sites. A weaker check of sites, mostly against images of nitride alloys, passed with 9 of 10: in eight cases in GaN, AlN and diamond (four from one experiment) r²SCAN puts the solute on the observed side of the core, as its size alone would, and in GaN it picks the dislocation that gathers more Al, but not the one that gathers more Mg. Binding energies in other hosts, and the charge levels, are unchecked. In 15 repeats, a cell with 1.8 times the atoms changed r²SCAN's binding by 0.025 eV (3%) on average, and by up to 0.08 eV (20%) for a charged dopant in GaAs. In 5, a longer line changed it by 0.016 eV (1%) on average. In 29 random cases, two searches from different seeds, one twice as wide and neither with exchanges of atoms, gave main values within 0.05 eV in 25. For a vacancy and an interstitial in SiC they differed by 0.6 and 0.7 eV (19 and 66%). In 6 cases the energy at some charge differed by over 0.1 eV, so the other charges and the levels are less sure. On 67 bindings in 14 semiconductors, r²SCAN in VASP differed by 0.024 eV (2%) on average, and at most by 0.18 eV (43%), for Cu in InP. That leaves out five in which VASP ended in another spin state, and those in which it gave no value. In 58 tests of r²SCAN, PBEsol and RPBE on small cells, these settings gave forces within 0.5% of those at 600 eV with the default cores.", "charge": {"at_the_core": -1, "in_the_perfect_crystal": -1}, "binding_energy_eV": {"r²SCAN": 3.2, "HSE06": 3.22, "dielectric-dependent r²SCAN hybrid": 3.19}, "agreement": "All find attraction. They span 0.03 eV, or 1% of their mean size.", "by_charge": {"+2": {"r²SCAN at the core": "not calculated", "r²SCAN in the perfect crystal": "4 C at 1.76 Å, 0.0 μB"}, "+1": {"r²SCAN at the core": "4 C at 1.76–1.85 Å, 1.0 μB", "r²SCAN in the perfect crystal": "4 C at 1.75–1.78 Å, 1.0 μB", "binding_eV": {"r²SCAN": 2.48, "HSE06": 2.55}}, "0": {"r²SCAN at the core": "4 C at 1.76–1.87 Å, 0.0 μB", "r²SCAN in the perfect crystal": "4 C at 1.76–1.77 Å, 2.0 μB", "binding_eV": {"r²SCAN": 3.19, "HSE06": 3.26}}, "−1": {"r²SCAN at the core": "4 C at 1.76–1.89 Å, 1.0 μB", "r²SCAN in the perfect crystal": "4 C at 1.76–1.77 Å, 3.0 μB", "binding_eV": {"r²SCAN": 3.2, "HSE06": 3.22}}, "−2": {"r²SCAN at the core": "4 C at 1.74–1.83 Å, 0.0 μB, but not stable while the clean core is neutral, so the core itself may hold these carriers", "r²SCAN in the perfect crystal": "4 C at 1.76–1.77 Å, 2.0 μB"}}, "charge_levels": {"about": "Transitions between the charges that count, in eV above the perfect crystal's valence edge, so with no shallow, hydrogen-like ones. HSE06 has only the charges that r²SCAN makes stable, or nearly so, in or near its gap, at the core or in the crystal. The core's are given only within the window in which the clean core stays neutral, as judged by the clean array's bands and by opening a bond to trap two carriers. Here it's narrowed by a deeper trap, which separate runs found by relaxing a guest's charged form without the guest.", "r²SCAN": {"crystal's_gap": 4.38, "in_the_perfect_crystal": {"+2/+1": 0.06, "+1/0": 1.11, "0/−1": 2.28, "−1/−2": 4.24}, "window": [0.07, 3.77], "at_the_core": {"+1/0": 0.39, "0/−1": 2.27}, "binding_eV_with_the_Fermi_level_at_the_window's_ends": [2.48, 3.2]}, "HSE06": {"crystal's_gap": 5.29, "in_the_perfect_crystal": {"+2/+1": 0.22, "+1/0": 1.37, "0/−1": 2.6, "−1/−2": 4.7}, "window": [0.07, 4.58], "at_the_core": {"+1/0": 0.66, "0/−1": 2.64}, "binding_eV_with_the_Fermi_level_at_the_window's_ends": [2.4, 3.24]}}, "by_place": {"about": "r²SCAN's binding at each unlike place that it relaxed, with the charge 0 there and in the perfect crystal.", "columns": ["x from the core's middle (Å)", "y", "the clean site's volume (% over the crystal's)", "nearest atoms", "binding (eV)"], "rows": [[-0.1, -1.6, 7.0, "4 C at 1.76–1.87 Å, with 0 μB, for 2 in the crystal", 3.19], [-0.1, -1.6, 8.4, "4 C at 1.77–1.88 Å, with 0 μB, for 2 in the crystal", 3.19], [1.0, -1.3, 7.7, "4 C at 1.76–1.82 Å, with 0 μB, for 2 in the crystal", 3.18], [1.9, 0.6, -2.7, "5 C at 1.77–2.02 Å, with 0 μB, for 2 in the crystal", 3.14], [1.2, 0.4, 9.7, "4 C at 1.73–1.86 Å, with 0 μB, for 2 in the crystal", 2.79], [0.0, 0.7, 4.5, "5 C at 1.70–2.01 Å, with 0 μB, for 2 in the crystal", 2.54], [-0.4, 2.6, -6.0, "5 C at 1.73–2.13 Å, with 0 μB, for 2 in the crystal", 1.74], [5.2, 6.4, 0.0, "4 C at 1.75–1.77 Å", 0.05, "between the dislocations"]]}, "structures_in_r²SCAN": {"about": "Of the main states. Atoms are given in Å from the guest, with z along the line, and at the core y normal to {111}. The crystal's nearest neighbours are 1.54 Å apart. A Löwdin charge depends on its basis, and suits only a comparison of the two places.", "clean_core": {"period_ang": 5.03, "in_5.03_ang_of_line": {"rings_of_3_4_5_or_7_atoms": {"5": 3}, "atoms_without_their_four_usual_neighbours": {}}, "shortest_and_longest_bonds_ang": {"C–C": [1.47, 1.71]}, "least_and_greatest_bond_angle_deg": [91, 125]}, "at_the_core": {"ang_from_the_core's_middle": 1.6, "side": "away from the extra half-plane (stretched)", "clean_site's_Voronoi_volume_percent_over_the_crystal's": 8.4, "clean_site's_neighbours": {"C": 4}, "electron's_potential_energy_at_the_clean_site_over_the_far_atoms'_eV": -0.22, "nearest_atoms": "4 C at 1.76–1.89 Å", "ang_off_its_site": 0.32, "host_atoms_that_moved_over_0.3_bonds": 0, "Lowdin_charge_e": 0.97, "moment_added_to_the_cell_muB": 1.0, "guest's_Hirshfeld_moment_muB": 0.48, "charge_correction_eV": 0.2, "atoms": ["Ni 0.00 0.00 0.00", "C -0.98 0.39 1.41", "C 1.62 0.38 0.63", "C -1.14 0.42 -1.32", "C -0.14 -1.87 0.27", "C 2.14 -0.22 -0.72", "C -0.21 -0.16 -2.31", "C 1.37 0.33 -2.00", "C -1.11 1.90 1.18", "C 0.59 -2.29 -0.94", "C 1.57 1.90 0.80", "C -1.11 1.92 -1.46", "C -0.14 -0.16 2.73", "C -2.40 -0.19 1.33"]}, "in_the_perfect_crystal": {"nearest_atoms": "4 C at 1.76–1.77 Å", "ang_off_its_site": 0.0, "host_atoms_that_moved_over_0.3_bonds": 0, "Lowdin_charge_e": 1.03, "moment_added_to_the_cell_muB": 3.0, "guest's_Hirshfeld_moment_muB": 1.34, "charge_correction_eV": 0.2, "atoms": ["Ni 0.00 0.00 0.00", "C 0.84 -0.59 -1.44", "C 0.84 -0.59 1.44", "C 0.00 1.77 0.00", "C -1.66 -0.59 0.00", "C 0.02 -0.01 2.55", "C 0.02 -0.01 -2.55", "C -2.22 -0.01 1.26", "C -0.73 2.10 1.26", "C -2.22 -0.01 -1.26", "C -0.73 2.10 -1.26", "C 1.46 2.10 0.00", "C -1.49 -2.08 0.00", "C 2.21 -0.01 -1.29", "C 2.21 -0.01 1.29", "C 0.75 -2.08 -1.29", "C 0.75 -2.08 1.29"]}}, "run_times": ["r²SCAN relaxation of the host alone in the dipole's cell, with a search for lower electronic states, in our DFT code (576 atoms): 303 s on 8 vCPUs (AMD EPYC).", "a search of a defect's sites and shapes, with the learned potential PET-OMat, 2 runs (576 atoms): 293 to 503 s each on 16 vCPUs (AMD EPYC, Intel Xeon).", "r²SCAN relaxation of the defect in the dipole's cell, with a search for lower electronic states, in our DFT code, 17 runs (576 atoms): 22 to 40 s each on one H100.", "relaxations with a learned potential, and not DFT, 10 runs (576 atoms): 6 to 21 s each on one shared H100.", "HSE06 single point of the defect in the dipole's cell, with a search for lower electronic states, in our DFT code, 4 runs (576 atoms): 42 to 46 s each on one H100.", "HSE06 single point of the host alone in the dipole's cell, with a search for lower electronic states, in our DFT code (576 atoms): 27 s on one H200.", "r²SCAN relaxation of carriers that the clean core traps, in the dipole's cell, with a search for lower electronic states, in our DFT code, 2 runs (576 atoms): 332 to 744 s each on 8 vCPUs (AMD EPYC).", "dielectric-dependent r²SCAN hybrid single point of the defect in the dipole's cell, with a search for lower electronic states, in our DFT code (576 atoms): 57 s on one H100.", "dielectric-dependent r²SCAN hybrid single point of the host alone in the dipole's cell, with a search for lower electronic states, in our DFT code (576 atoms): 30 s on one H200.", "r²SCAN relaxation of the host alone in the perfect supercell, with a search for lower electronic states, in our DFT code (576 atoms): 261 s on 8 vCPUs (AMD EPYC).", "r²SCAN relaxation of the defect in the perfect supercell, with a search for lower electronic states, in our DFT code, 7 runs (576 atoms): 22 to 50 s each on one H100.", "HSE06 single point of the defect in the perfect supercell, with a search for lower electronic states, in our DFT code, 5 runs (576 atoms): 31 to 91 s each on one H100.", "HSE06 single point of the host alone in the perfect supercell, with a search for lower electronic states, in our DFT code (576 atoms): 25 s on one H200.", "dielectric-dependent r²SCAN hybrid single point of the defect in the perfect supercell, with a search for lower electronic states, in our DFT code (576 atoms): 45 s on one H100.", "dielectric-dependent r²SCAN hybrid single point of the host alone in the perfect supercell, with a search for lower electronic states, in our DFT code (576 atoms): 42 s on one H200."]}